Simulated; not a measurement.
{"formula": "KZnPuO5", "space_group": "C2/c", "property": "relaxed structure and formation energy", "method": {"name": "r²SCAN", "program": "dft", "known_error": "On compounds of Pa to Cm in our tests, with or without rVV10, it missed over 50 measured formation enthalpies by 0.07 to 0.08 eV per atom and 147 volumes by 2.2% on average."}, "notes": ["A learned potential took the relaxation's first steps, and DFT finished it. No distortion of lower symmetry was looked for, except any that an order of spins or orbitals brings, so the crystal may be unstable against one.", "The values with spin–orbit coupling rest on a further run, with no atom moved and the spins started along c. All the others leave it out. With Pa to Cm we haven't tested the coupling's effect on the formation energy against measurement, and it can differ much between functionals and between programs.", "The hull is built from a list of measured and predicted phases of these elements, in the same method. Most of those were relaxed by a learned potential and then loosely by DFT, which in a few left the potential's cell as it was.", "In our tests the cohesive energies of Th to Cm missed by up to 1 eV per atom.", "The density takes Pu's mass number as 244.", "A label such as O1 counts that element's sites, in the structure's order.", "The formation energy is relative to bcc K, hcp Zn, distorted δ-Pu (not its usual form, antiferromagnetic in r²SCAN, unlike the real metal) and O₂ molecules.", "Our list of phases has no other structure of this formula, so none was compared.", "A partly filled 5f shell has several states in r²SCAN, and a calculation can end in one that is up to 0.1 eV per atom above the lowest, with another gap and another ranking of the magnetic orders.", "The moments on plutonium are the spins alone, without the orbital moment, which opposes the spin and is usually as large or larger. The real moments on plutonium, and their order, may be quite different, or they may vanish.", "Plutonium has no stable isotope, so this crystal is radioactive.", "With spin–orbit coupling a gap in r²SCAN is usually too narrow, so it needn't be nearer the real one than the gap without.", "r²SCAN can choose the wrong magnetic order, or give one to a crystal that really has none."], "values": {"formation_energy_eV_per_atom": -2.129, "energy_above_hull_meV_per_atom": 97, "cohesive_energy_eV_per_atom": 4.6, "band_gap_eV": 1.51, "gap_is_direct": false, "least_direct_gap_eV": 1.58, "density_g_per_cm3": 5.71, "volume_Å3_per_atom": 15.58, "magnetic_order": "antiferromagnetic", "kind_of_order_is_decided_in_this_method": true, "net_moment_μB_per_formula_unit": 0.0, "formation_energy_with_spin_orbit_eV_per_atom": -2.206, "band_gap_with_spin_orbit_eV": 1.09, "dimensions_of_bonding": 3, "is_polar": false, "nearest_neighbours_Å": {"Pu–O": 1.95, "Zn–O": 1.95, "K–O": 2.58}, "neighbours": {"K": "7 O at 2.58 to 2.90 Å", "Zn": "4 O (2 at 1.95 and 2 at 1.96 Å) [ZnO₄ tetrahedron, angles 101 to 112°]", "Pu": "6 O (2 at 1.95, 2 at 1.96 and 2 at 2.08 Å) [PuO₆ octahedron]", "O1": "2 Pu at 2.08 Å (148° apart) and 1 K at 2.58 Å", "O2": "1 Zn at 1.95 Å, 1 Pu at 1.96 Å and 2 K at 2.70 and 2.90 Å", "O3": "1 Pu at 1.95 Å, 1 Zn at 1.96 Å and 1 K at 2.68 Å"}, "shortest_distances_of_other_pairs_Å": {"K–Zn": 3.46, "Zn–Pu": 3.53, "K–Pu": 3.66}, "lowest_mixture_of_other_formulas": [{"formula": "K2Pu2O7", "space_group": "P-1", "share_of_atoms": 0.688, "formation_energy_eV_per_atom": -2.639, "structure_is_by_analogy": true}, {"formula": "ZnO", "space_group": "P6_3mc", "share_of_atoms": 0.25, "formation_energy_eV_per_atom": -1.636, "structure_is_from": "the Materials Project"}, {"formula": "O2", "space_group": "C2/m", "share_of_atoms": 0.062, "formation_energy_eV_per_atom": -0.028, "structure_is_from": "the Materials Project"}], "energy_above_that_mixture_meV_per_atom": 97}, "structure": {"cell": {"a": 7.311, "b": 9.535, "c": 8.001, "beta": 116.66}, "sites": [["K", "4e", 0, 0.3316, 0.25], ["Zn", "4e", 0, 0.6948, 0.25], ["Pu", "4a", 0, 0, 0], ["O", "4e", 0, 0.0609, 0.25], ["O", "8f", 0.0879, 0.19, 0.5986], ["O", "8f", 0.2172, 0.4365, 0.9025]], "relaxed_in": "r²SCAN", "before_relaxation": {"source": "a calculated one from the Alexandria database", "space_group": "C2/c", "cell": {"a": 7.468, "b": 9.696, "c": 8.093, "beta": 117.09}, "sites": [["K", "4e", 0, 0.3295, 0.25], ["Zn", "4e", 0, 0.6935, 0.25], ["Pu", "4a", 0, 0, 0], ["O", "4e", 0, 0.0581, 0.25], ["O", "8f", 0.0843, 0.1899, 0.5974], ["O", "8f", 0.2181, 0.4388, 0.8976]]}}, "notes_on_the_results": {"notes": ["Through its 4 O, Zn shares corners with 4 Pu. Through its 6 O, Pu shares corners with 4 Zn and 2 Pu (Pu–O–Pu 148°). That count leaves out K.", "The band gap is indirect, from the zone-boundary point k = (0, 1, 0) to Γ. The least direct gap lies at Γ. r²SCAN puts the filled 5f levels of plutonium too high and the empty ones too low, so the real gap may be much wider than r²SCAN's, as it was by 1.5 to 2 eV in our tests of three dioxides. Here k is in the reciprocal axes of the conventional cell."]}, "run_times": {"relaxation_and_ground_state": ["The learned potential PET-OMat, first guess at the structure, which DFT may not use (16 atoms): 5 s on 4 vCPUs (AMD EPYC).", "r²SCAN single point, 7 runs (16 atoms): from 9 s (30 k-points, light settings) to 61 s (36 k-points, spin-polarised) on 4 vCPUs (Intel Xeon), summing to 3.8 min.", "r²SCAN single point, 16 runs (spin-polarised): from 12 s (32 atoms, 16 k-points, light settings) to 1.7 min (32 atoms, 18 k-points, light settings) on 16 vCPUs, summing to 11 min.", "r²SCAN relaxation (16 atoms, 36 k-points, spin-polarised, 10 steps): 93 s on 16 vCPUs (Intel Xeon).", "r²SCAN single point with band energies, 3 runs (16 atoms, spin-polarised): from 16 s (30 k-points, bands at 14 k-points) to 46 s (180 k-points, bands at 29 k-points) on 16 vCPUs, summing to 1.7 min.", "r²SCAN+SOC single point with band energies, 2 runs (16 atoms, 30 k-points): 35 s (bands at 14 k-points) and 3.9 min (with a search for the band edges over many further k-points) on 16 vCPUs.", "Together these used 5.2 vCPU-hours."]}}